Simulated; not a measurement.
{"formula": "V3Ga", "space_group": "Pm-3n", "property": "relaxed structure and ground state", "method": {"name": "AM05", "program": "VASP 6.6.1", "in_general": "The crystal is relaxed with density functional theory in VASP, a plane-wave PAW code, using AM05, a GGA functional, with spin. DFT starts from a learned potential's guess (PET-MAD or PET-OMat) where that lies near the starting structure, and from the starting structure too where the guess goes far. A few collinear magnetic orders are tried wherever a moment survives, and the relaxation keeps the starting symmetry unless such an order lowers it. All this is at 0 K, for perfectly ordered crystals, without zero-point energy, spin–orbit coupling, a Hubbard U or long-range dispersion forces. VASP gives the energies, forces and stresses, and our own optimiser moves the atoms and the cell, with the stress corrected for the finite cutoff."}, "structure": {"cell": {"a": 4.719}, "sites": [["V", "6c", 0.25, 0, 0.5], ["Ga", "2a", 0, 0, 0]], "relaxed_in": "AM05", "starting_structure": "a calculated one from the Materials Project", "before_relaxation": {"space_group": "Pm-3n", "cell": {"a": 4.764}, "sites": [["V", "6c", 0.25, 0, 0.5], ["Ga", "2a", 0, 0, 0]]}}, "values": {"volume_Å3_per_atom": 13.13, "density_g_per_cm3": 7.03, "formation_energy_eV_per_atom": -0.213, "band_gap_eV": 0.0, "magnetic_order": "none"}, "notes_on_the_results": {"notes": ["Relaxed V₃Ga: space group Pm-3n, 8 atoms in the primitive cell, 13.13 Å³ per atom, 7.03 g/cm³", "Neighbours: V has 10 V (2 at 2.36 and 8 at 2.89 Å) and 4 Ga at 2.64 Å. Ga has 12 V at 2.64 Å [icosahedron].", "Formation energy: −0.213 eV per atom, from bcc V (space group Im-3m) and α-Ga (space group Cmce).", "Magnetism: no moments. No lower state came from starting with parallel or opposed spins. The first, coarse run had moments, which died in the relaxation.", "Band gap (AM05): none, so it is a metal. The density of states at the Fermi level, averaged over about 0.1 eV, is 2.13 per eV per atom."]}, "run_times": {"this_calculation": ["VASP, AM05 single point, 6 runs (8 atoms): from 30 s (256 k-points, light settings) to 91 s (256 k-points, spin-polarised, light settings) on 16 vCPUs (AMD EPYC), summing to 6.1 min.", "VASP, AM05 single point, 3 runs (16 atoms, 128 k-points, spin-polarised, light settings): 2.0 to 3.5 min each on 32 vCPUs, summing to 7.7 min.", "The learned potential PET-OMat, finite-difference Hessian to precondition DFT's relaxation, 2 runs (8 atoms): 6 to 10 s each on 4 vCPUs.", "VASP, AM05 relaxation, 2 runs (8 atoms, 256 k-points, spin-polarised, 3 steps): 2.6 to 3.6 min each on 16 vCPUs (AMD EPYC).", "VASP, AM05 single point with band energies (8 atoms, 500 k-points, bands at 72 k-points): 62 s on 16 vCPUs (Intel Xeon).", "Together these used 7.7 vCPU-hours."]}}